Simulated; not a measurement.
{"formula": "Zr2TiNi2Pd2As4", "space_group": "Pm", "property": "plasma frequency and Fermi velocity", "method": {"name": "r²SCAN", "program": "The DFT code and BoltzTraP2 26.3.1", "known_error": "In our tests on 28 metals, its plasma frequencies missed the measured ones by 13% in the median and were mostly too high, most of all in the magnets Fe and FeSn, at 1.7 and 2.6 times the measured."}, "notes": ["BoltzTraP2 interpolated the bands from 819 irreducible k-points. The sums over the Fermi surface are at 300 K, without spin–orbit coupling. The plasma frequency is Drude's, unscreened. All electrons are taken to have one mean free path λ, which isn't calculated. Correlations that make electrons heavier are left out."], "caution": "Some of these results are doubtful; see the notes after them.", "values": {"plasma_frequency_eV": 1.13, "rms_fermi_velocity_1e5_m_per_s": 2.3, "resistivity_times_mean_free_path_1e-16_ohm_m2": 98.5, "lowest_plasma_frequency_eV": 0.92, "highest_plasma_frequency_eV": 1.27, "resistivity_times_mean_free_path_along_best_axis_1e-16_ohm_m2": 76.9, "resistivity_times_mean_free_path_along_worst_axis_1e-16_ohm_m2": 144}, "structure": {"cell": {"a": 6.469, "b": 3.826, "c": 7.472, "beta": 90.72}, "sites": [["Zr", "1a", 0, 0, 0], ["Zr", "1b", 0.4436, 0.5, 0.5035], ["Ti", "1a", 0.5081, 0, 0.8775], ["Ni", "1b", 0.3401, 0.5, 0.1299], ["Ni", "1b", 0.8215, 0.5, 0.7476], ["Pd", "1a", 0.1216, 0, 0.6215], ["Pd", "1a", 0.6089, 0, 0.2527], ["As", "1a", 0.2117, 0, 0.2987], ["As", "1a", 0.7315, 0, 0.5828], ["As", "1b", 0.2284, 0.5, 0.8263], ["As", "1b", 0.7126, 0.5, 0.053]], "relaxed_in": "r²SCAN", "starting_structure": "a calculated one from the Open Quantum Materials Database"}, "ground_state": {"method": "r²SCAN", "program": "dft", "energy_above_hull_meV_per_atom": 35, "magnetic_order": "none"}, "notes_on_the_results": {"notes": ["The plasma frequency is 1.27 eV at 20° from the normal to the bc plane, 1.16 along b and 0.92 at 20° from c, with a root mean square of 1.13. On their own k-mesh, these sums have 0.15 states per eV and atom at the Fermi level.", "The resistivity times λ is 76.9 × 10⁻¹⁶ Ω m² at 20° from the normal to the bc plane, 95.3 along b and 144 at 20° from c, with a harmonic mean of 98.5.", "In this method it has few carriers, whose number rests on a slight overlap of the bands, so these figures are only rough."]}, "run_times": {"this_property": ["r²SCAN single point with band energies, 5 runs (11 atoms, 240 k-points): from 23 s (bands at 110 k-points) to 62 s (bands at 819 k-points) on 16 vCPUs, summing to 3.2 min.", "BoltzTraP2, band interpolation and Boltzmann transport, 3 runs (11 atoms, 4 bands): from 2 s (110 irreducible k-points) to 4 s (819 irreducible k-points) on 4 vCPUs (Intel Xeon), summing to 8 s.", "Together these used 51 vCPU-minutes."]}}